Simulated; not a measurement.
{"formula": "Rb4Dy3NpS8", "space_group": "R-3m", "property": "effective masses", "method": {"name": "r²SCAN+rVV10 without spin–orbit coupling or phonons, as the bare bands' conductivity masses, averaged over each edge's carriers at 300 K", "program": "Our DFT code and BoltzTraP2 26.3.1", "known_error": "We have no test on magnets or on f bands, whose masses depend strongly on the functional."}, "notes": ["A carrier's mass is the harmonic mean over directions.", "The distance to the next band is the least at one k-point, among the states within 0.1 eV of the edge.", "A density-of-states mass is that of one band with both spins which would hold as many carriers.", "Real 4f levels, which are left out, can lie within the gap, and then take the place of a band edge.", "Spin–orbit coupling splits a degenerate valence top, and can make the holes' density-of-states mass lighter.", "The moments are held in their order, which a real crystal may have lost at 300 K. Another order, even of nearly the same energy, can halve or double a heavy mass.", "The calculated cell is nearly 4 copies of a smaller one. That folds the bands, so the next band can be the same one, brought from another wavevector.", "In reality an actinide's 5f bands are much changed by spin–orbit coupling and by correlation, which are left out, so the figures for any edge that is made of them are only a rough guide.", "The remaining notes are on the crystal's structure and ground state.", "Dy is calculated as trivalent, with its 4f electrons held in the core, so their moment and levels are left out. Its PAW file is pslibrary's, regenerated with an added f projector that was set by agreement with VASP.", "A partly filled 5f shell has several states in r²SCAN, and a calculation can end in one that is up to 0.1 eV per atom above the lowest, with another gap and another ranking of the magnetic orders.", "The ground state's moments on neptunium are the spins alone, without the orbital moments that spin–orbit coupling brings. The real moments on neptunium, and their order, may be quite different, or they may vanish.", "r²SCAN puts the filled 5f levels of neptunium too high and the empty ones too low, so the real gap may be much wider than r²SCAN's.", "With spin–orbit coupling a gap in r²SCAN+rVV10 is usually too narrow, so it needn't be nearer the real one than the gap without.", "The ground state's values with spin–orbit coupling are our DFT code's without it, plus the changes that VASP finds in r²SCAN, since our DFT code can't add it with our PAW files that hold 4f electrons in the core.", "r²SCAN+rVV10 can choose the wrong magnetic order, or give one to a crystal that really has none."], "caution": "Some of these results are doubtful; see the notes after them.", "values": {"electron_mass_mₑ": 0.54, "electron_masses_by_direction_mₑ": {"in the ab plane": 0.48, "along c": 0.72}, "electron_density_of_states_mass_mₑ": 0.57, "effective_density_of_conduction_states_at_300_K_per_cm3": 1.1e+19, "distance_to_the_next_conduction_band_of_its_spin_eV": 0.01, "distance_to_the_conduction_bottom_of_the_other_spin_eV": 0.13, "hole_mass_mₑ": 2.1, "hole_masses_by_direction_mₑ": {"in the ab plane": 1.4, "along c": 26}, "hole_density_of_states_mass_mₑ": 2.6, "effective_density_of_valence_states_at_300_K_per_cm3": 1e+20, "distance_to_the_next_valence_band_of_its_spin_eV": 0.0, "distance_to_the_valence_top_of_the_other_spin_eV": 1.75}, "structure": {"cell": {"a": 8.141, "c": 22.814}, "sites": [["Rb", "3a", 0, 0, 0], ["Rb", "9e", 0.5, 0, 0], ["Dy", "9d", 0.5, 0, 0.5], ["Np", "3b", 0, 0, 0.5], ["S", "6c", 0, 0, 0.2311], ["S", "18h", 0.1635, 0.8365, 0.1018]], "relaxed_in": "r²SCAN+rVV10", "starting_structure": "a calculated one from the Alexandria database"}, "ground_state": {"method": "r²SCAN+rVV10", "program": "our DFT code", "energy_above_hull_meV_per_atom": 2, "magnetic_order_without_4f_moments": "ferromagnetic", "kind_of_order_is_decided_in_this_method": false}, "notes_on_the_results": {"notes": ["Two bands of one spin meet at the valence top, to within 5 meV.", "The gap of these bands, 0.89 eV, is well under HSE06's, 1.83, so their edges may be other states than the real ones, or have other shapes.", "The remaining notes are on the crystal's structure and ground state.", "The magnetic order is undecided, since the lowest states are too close to rank with confidence.", "The gap depends on the order: in r²SCAN+rVV10 and on the same k-points, another state, with opposed spins and no net moment, has a gap that is 0.09 eV wider.", "The ground state's band edges weren't searched for again with spin–orbit coupling, so its gap with that may be too wide."]}, "run_times": {"this_property": ["Our DFT code, r²SCAN+rVV10 single point with band energies, 6 runs (16 atoms, 98 k-points, spin-polarised): from 57 s (bands at 19 k-points) to 2.6 min (bands at 320 k-points) on 16 vCPUs (Intel Xeon), summing to 11 min.", "BoltzTraP2, band interpolation and Boltzmann transport (16 atoms, 10 bands, 462 irreducible k-points): 10 s on 4 vCPUs (AMD EPYC).", "Together these used 2.8 vCPU-hours."]}}